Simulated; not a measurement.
{"formula": "Al2TeS4", "space_group": "I4/m", "property": "orbital make-up of the electronic states", "method": {"name": "r²SCAN, with Löwdin's projections of the states", "program": "our DFT code", "known_error": "In our tests on 61 crystals, our DFT code and VASP agreed within 0.05 eV on a centre and 1 point on a share nine times in ten, but another choice of orbitals often changes a share by 10 to 60% of itself, and typically moves a centre by 0.1 eV, or by 0.3 for an early metal's d and 0.7 for a metal's p."}, "notes": ["Our DFT code projects the states on free atoms' orbitals, made orthogonal by Löwdin's method, and our own script averages over energy, so counts and shares are approximate.", "A shell's centre is the mean energy of the middle 80% of its filled states, over all its element's atoms, and its marks are the means around their 10% and 90% points. Its count includes its share of the bonds, so a formally empty shell has one too.", "Energies are from the valence-band top, and states are counted down to −17 eV. A shell may have gaps between its marks, so its centre is a mean and needn't be a level. Weight in a distant band can pull a mark far out, and the centre too.", "The shares of the highest filled and the lowest empty state are means over any states that are degenerate with them. Those within 0.3 eV can differ, since a flatter band nearby can outweigh that state.", "The rest of the states lies in shells that aren't named, such as most elements' outer s, or in no orbital, as between the atoms.", "These states are calculated without spin–orbit coupling, which would split Te 5p.", "The remaining notes are on the crystal's structure and ground state.", "The gap in r²SCAN is typically 20 to 30% too narrow, by our tests."], "values": {"filled_shells": {"Al 3p": {"electrons_per_atom": 1.6, "centre_eV": null, "lower_mark_eV": null, "upper_mark_eV": -2.3}, "Te 5s": {"electrons_per_atom": 2.0, "centre_eV": -10.08, "lower_mark_eV": -13.7, "upper_mark_eV": -3.1}, "Te 5p": {"electrons_per_atom": 3.6, "centre_eV": -2.37, "lower_mark_eV": -7.0, "upper_mark_eV": -0.3}, "S 3p": {"electrons_per_atom": 4.7, "centre_eV": -3.03, "lower_mark_eV": -5.5, "upper_mark_eV": -1.3}}, "shares_within_0.3_eV_of_the_valence_band_top_percent": {"Te 5p": 76, "S 3p": 17, "Al 3p": 2, "Te 5s": 1, "the rest": 4}, "shares_within_0.3_eV_of_the_conduction_band_bottom_percent": {"Te 5p": 49, "S 3p": 23, "Al 3p": 13, "the rest": 14}, "shares_of_the_highest_filled_state_percent": {"Te 5p": 64, "S 3p": 30, "Te 5s": 3, "the rest": 3}, "shares_of_the_lowest_empty_state_percent": {"Te 5p": 49, "S 3p": 19, "Al 3p": 17, "the rest": 15}}, "structure": {"cell": {"a": 7.426, "c": 6.078}, "sites": [["Al", "4d", 0, 0.5, 0.25], ["Te", "2a", 0, 0, 0], ["S", "8h", 0.152, 0.3308, 0]], "relaxed_in": "r²SCAN", "starting_structure": "a calculated one from the Alexandria database"}, "ground_state": {"method": "r²SCAN", "program": "our DFT code", "energy_above_hull_meV_per_atom": 21, "magnetic_order": "none"}, "notes_on_the_results": {"notes": ["Part of Al 3p lies far down, among the s bands, which pull its lower mark down to −13.6 eV, and can pull its centre too, which comes out at −7.14 eV, so neither is given as a value."]}, "run_times": {"this_property": ["Our DFT code, r²SCAN single point with density of states (7 atoms, 6×6×6 k-mesh, 12×12×12 k-mesh for the density of states): 8 s on 16 vCPUs (AMD EPYC)."]}}